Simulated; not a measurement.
{"formula": "Ca2MoNi3P4", "space_group": "P-4m2", "property": "orbital make-up of the electronic states", "method": {"name": "r²SCAN, with Löwdin's projections of the states", "program": "our DFT code", "known_error": "In our tests on 61 crystals, our DFT code and VASP agreed within 0.05 eV on a centre and 1 point on a share nine times in ten, but another choice of orbitals often changes a share by 10 to 60% of itself, and typically moves a centre by 0.1 eV, or by 0.3 for an early metal's d and 0.7 for a metal's p."}, "notes": ["Our DFT code projects the states on free atoms' orbitals, made orthogonal by Löwdin's method, and our own script averages over energy, so counts and shares are approximate.", "A shell's centre is the mean energy of the middle 80% of its filled states, over all its element's atoms, and its marks are the means around their 10% and 90% points. Its count includes its share of the bonds, so a formally empty shell has one too.", "Energies are from the Fermi level, and states are counted down to −12 eV, or −17 for Mo 4d and P 3p. A shell may have gaps between its marks, so its centre is a mean and needn't be a level. Weight in a distant band can pull a mark far out, and the centre too.", "Densities of states are of both spins, and are converged to about 5%, except beside narrow peaks and in dips. Those at the Fermi level are averaged over about 0.1 eV, so beside a steep edge they take in its tail.", "The rest of the states lies in shells that aren't named, such as most elements' outer s, or in no orbital, as between the atoms. Most metals' empty p shells aren't projected on, so their neighbours' counts and shares take in part of that weight.", "The empty d shell of Ca is projected on for the shares, and not for the counts.", "The d shell of Ca is wide enough to take in part of the neighbours' states, so its weight at the Fermi level can be too high."], "values": {"filled_shells": {"Mo 4d": {"electrons_per_atom": 5.7, "centre_eV": -2.7, "lower_mark_eV": -6.6, "upper_mark_eV": -0.5}, "Ni 3d": {"electrons_per_atom": 8.9, "centre_eV": -2.52, "lower_mark_eV": -4.6, "upper_mark_eV": -1.2}, "P 3p": {"electrons_per_atom": 3.9, "centre_eV": -4.53, "lower_mark_eV": -6.8, "upper_mark_eV": -1.5}}, "states_at_the_fermi_level_per_eV_per_atom": 0.29, "mean_states_per_eV_per_atom_in_ranges_from_the_fermi_level": {"−1.5 to 0 eV": 0.58, "−0.3 to 0 eV": 0.28, "0 to 0.3 eV": 0.34, "0 to 1.5 eV": 0.4}, "shares_at_the_fermi_level_percent": {"Ni 3d": 32, "Mo 4d": 23, "P 3p": 21, "Ca 3d": 11, "the rest": 13}, "states_at_the_fermi_level_per_eV_per_atom_of_its_element": {"Ca 3d": 0.15, "Mo 4d": 0.67, "Ni 3d": 0.3, "P 3p": 0.15}}, "structure": {"cell": {"a": 3.99, "c": 9.451}, "sites": [["Ca", "2g", 0, 0.5, 0.2691], ["Mo", "1a", 0, 0, 0], ["Ni", "1b", 0.5, 0.5, 0], ["Ni", "2g", 0, 0.5, 0.6131], ["P", "1c", 0.5, 0.5, 0.5], ["P", "1d", 0, 0, 0.5], ["P", "2g", 0, 0.5, 0.8605]], "relaxed_in": "r²SCAN", "starting_structure": "a calculated one from the Alexandria database"}, "ground_state": {"method": "r²SCAN", "program": "our DFT code", "energy_above_hull_meV_per_atom": 69, "magnetic_order": "none"}, "notes_on_the_results": {"notes": ["Within 1.5 eV of the Fermi level the density of states, per eV and atom and averaged over about 0.1 eV, is highest (1.04) at the lower end of that range. Within 1.5 eV of the Fermi level it is lowest (0.22) at +0.85 eV."]}, "run_times": {"this_property": ["Our DFT code, r²SCAN single point with density of states, 2 runs (10 atoms, 324 k-points, 2,023-point k-mesh for the density of states): 25 s each on 16 vCPUs (AMD EPYC).", "Of these, the runs added for the analysis of the shells (methods run: r²SCAN) used 6.7 vCPU-minutes.", "Of these, the runs added for the analysis of the Fermi level (methods run: r²SCAN) used 6.7 vCPU-minutes.", "A calculation may also rest on runs that weren't added for it."]}}